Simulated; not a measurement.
{"material": "amorphous Zr₃₆Hf₂₆Nb₂₃Sr₁₅ oxide", "nominal_atomic_percent": {"Hf": 8.77, "Nb": 7.76, "O": 66.27, "Sr": 5.06, "Zr": 12.14}, "how_its_cells_were_made": "The learned potential PET-MAD-S 1.6 cooled 6 melts of about 101 atoms (starting temperature 3900 to 4400 K) at 85 to 96 K/ps, with its pressure corrected to DFT's, to 45% of their starting temperature, and then to 300 K in a few ps. VASP, in r²SCAN+rVV10 without spin, then relaxed each glass's atoms and volume at 0 K. Springs kept the hot anions from pairing. So fast a quench leaves more disorder than a real glass has, and the composition may really crystallise or unmix.", "cell": "Number 3 of 6. One cell's values scatter about the glass's.", "atoms_in_the_cell": {"Hf": 9, "Nb": 8, "O": 69, "Sr": 5, "Zr": 13}, "structure": {"method": "A learned potential's quench, last relaxed in r²SCAN+rVV10 by our DFT code.", "cubic_cell_side_angstrom": 11.198, "positions_angstrom": {"Hf": [[4.34, 1.7, 9.78], [7.41, 10.06, 9.52], [3.26, 7.55, 6.08], [5.75, 9.64, 6.79], [2.6, 11.12, 7.5], [1.57, 1.92, 5.16], [2.31, 3.71, 1.3], [8.91, 10.9, 6.9], [6.6, 5.69, 5.97]], "Nb": [[4.25, 4.18, 7.76], [5.46, 6.93, 9.34], [0.38, 6.59, 4.04], [9.09, 4.61, 2.04], [7.22, 11.02, 4.09], [5.64, 7.67, 3.67], [2.13, 6.44, 9.7], [0.84, 8.75, 1.08]], "O": [[10.83, 2.55, 9.73], [9.86, 5.89, 0.79], [5.45, 10.89, 5.14], [9.11, 0.42, 4.71], [10.88, 2.71, 4.91], [3.18, 2.49, 0.13], [10.47, 6.71, 5.72], [1.49, 10.21, 0.04], [10.49, 5.23, 3.41], [6.53, 6.54, 10.66], [1.84, 2.85, 3.22], [2.99, 0.5, 5.43], [9.01, 2.99, 3.19], [7.59, 9.62, 5.77], [7.47, 5.27, 2.24], [1.11, 9.63, 2.74], [5.46, 3.19, 8.82], [3.0, 8.49, 1.21], [10.45, 7.1, 8.36], [4.33, 10.87, 1.16], [3.87, 7.96, 9.96], [6.86, 0.82, 2.56], [2.92, 3.12, 8.66], [5.21, 7.06, 2.0], [9.15, 1.66, 7.19], [10.35, 8.07, 3.59], [9.26, 10.07, 8.69], [10.18, 9.47, 6.06], [7.01, 1.59, 5.18], [7.44, 7.1, 4.09], [2.08, 7.18, 7.91], [8.49, 9.66, 3.36], [4.56, 2.56, 3.93], [7.0, 11.02, 7.73], [0.6, 0.6, 3.94], [1.15, 1.4, 7.13], [5.94, 5.7, 7.87], [1.05, 7.61, 10.6], [10.25, 9.25, 1.08], [9.05, 4.71, 9.12], [6.24, 8.53, 8.51], [8.84, 3.5, 0.48], [3.68, 7.89, 4.0], [5.39, 5.59, 4.31], [10.3, 0.67, 1.85], [4.45, 1.01, 7.59], [8.21, 4.4, 6.01], [2.87, 0.23, 9.49], [3.67, 5.62, 6.4], [1.1, 9.9, 7.98], [0.97, 4.93, 9.55], [0.26, 3.54, 1.19], [6.02, 9.44, 3.24], [5.45, 3.75, 6.2], [2.54, 5.59, 0.42], [3.71, 9.38, 6.97], [3.8, 4.62, 2.38], [3.9, 5.55, 9.2], [8.09, 6.93, 6.65], [1.08, 7.06, 2.22], [11.09, 4.25, 7.1], [2.16, 5.73, 4.07], [5.46, 7.78, 5.86], [1.43, 7.98, 5.43], [5.84, 1.97, 11.19], [5.32, 10.9, 9.97], [3.0, 3.17, 6.04], [6.99, 9.41, 0.19], [7.98, 0.46, 10.56]], "Sr": [[5.94, 3.33, 2.03], [3.35, 10.35, 3.33], [8.15, 7.76, 1.39], [10.55, 0.17, 10.57], [7.78, 2.61, 9.42]], "Zr": [[3.14, 6.68, 2.13], [10.47, 10.37, 3.2], [0.85, 3.08, 8.28], [6.3, 0.1, 0.7], [0.3, 8.3, 7.21], [3.76, 4.38, 4.51], [8.91, 8.09, 5.09], [8.91, 2.57, 5.39], [10.35, 4.47, 10.6], [4.95, 1.67, 5.69], [10.97, 2.26, 2.83], [3.51, 9.87, 10.85], [9.59, 5.61, 7.38]]}}, "density": {"method": "The volume that VASP's r²SCAN+rVV10 gave after the learned potential's quench.", "known_error": "It was 4% from the measured density (root mean square) in 45 oxide glasses and dense films.", "g_per_cm3": 6.0}, "thermal_conductivity": {"method": "Calculated by the harmonic theory of Allen and Feldman, in r²SCAN+rVV10 without spin, by our plane-wave PAW DFT code. That relaxed the cell's atoms again at its volume, to 0.003 eV/Å, and found its force constants by perturbation theory, at 500 eV and Γ. They were interpolated to 4×4×4 wavevectors, with the long-ranged forces of the Born charges. A mode's diffusivity sums its couplings to the others by the heat flux, and we gave that sum's delta function a Gaussian's standard deviation of 1.1 meV, which is four spacings of the lower half of the modes. The modes have Bose–Einstein statistics, and the structure is frozen at every temperature. Anharmonicity, the long free paths of sound waves, any electrons' heat and a film's interfaces are left out.", "known_error": "It usually reads low, and it failed its check on films. For about 55 bulk oxide glasses at room temperature, it gave a median 0.8 of the measured value, and 0.65 to 1.1 for eight in ten. About a quarter of those were measured as diffusivities, which we multiplied by our own heat capacities. For 19 oxide and nitride films the median was 0.8 too, but that range was 0.5 to 1.6, and it predicted the changes between one laboratory's films no better than assuming none. In–Zn and In–Ga–Zn oxides read 0.45 to 0.75, and no oxide of Hf or Zr could be checked. Other temperatures are nearly unchecked, and the cold values can be much lower still, as Si₃N₄'s was at 100 K.", "at_300_k_w_per_m_k": 0.752, "along_x_y_and_z_at_300_k_w_per_m_k": [0.763, 0.764, 0.729], "by_temperature_w_per_m_k": {"100 K": 0.38, "150 K": 0.522, "200 K": 0.625, "250 K": 0.699, "300 K": 0.752, "400 K": 0.818, "500 K": 0.854, "600 K": 0.876}}, "dielectric_response": {"method": "Perturbation theory in r²SCAN+rVV10 by our DFT code, on a shifted 2×2×2 mesh, with the ions' part from the harmonic modes at Γ. One soft mode can dominate that part in a cell.", "known_error": "These weren't themselves checked against measurements. In 356 oxide cells both constants were a median 2% above those of a method in VASP, whose static constant erred by about 25% against measured oxides. That one was 1.6 to 1.8 times too high for five of nine films with much La or Zr, and only 0.4 to 0.6 of the four highest measured constants, those of Nb₂O₅, SrTa₂O₆, LaLuO₃ and a bismuth borate.", "electronic_dielectric_constant": 4.27, "static_dielectric_constant": 19.2, "mean_born_charges_e": {"Hf": 4.87, "Nb": 5.71, "O": -2.44, "Sr": 2.76, "Zr": 4.99}}, "run_times": ["r²SCAN+rVV10 relaxation, perturbation theory with a field and Allen–Feldman sums in our DFT code (104 atoms): 797 s on 16 vCPUs (AMD EPYC)."]}